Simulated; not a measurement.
{"formula": "Ca4Nb2O9", "space_group": "P2_1/c", "property": "point defect", "of": {"defect": "O vacancy", "site": ["O", "4e", 0.479, 0.2133, 0.2175]}, "method": {"name": "HSE06 supercell at one k-point, with the atoms held where r²SCAN left them after a search in PBEsol, and corrected for its size", "program": "VASP 6.6.1, with our DFT code for the band gap and the permittivities, and pydefect 0.10.1 for the correction", "known_error": "Seven anion vacancies' levels were 0.5 eV from measured ones on average."}, "notes": ["In such a compound of Nb, HSE06's gap may be too wide as well as too narrow, and the levels' depths err with it.", "The remaining notes are on the crystal's structure and ground state.", "In a wide-gap oxide of Ti, V, Nb, Ta, Mo or W, the gap in r²SCAN is typically 0 to 15% below the measured edge of absorption, by our tests."], "caution": "Some of these results are doubtful; see the notes after them.", "values": {"host_band_gap_eV": 4.95, "stable_charges": [2, 1, 0], "further_charges_may_be_stable": true, "transition_levels": [{"charges": "+2/+1", "above_valence_band_eV": 3.93, "below_conduction_band_eV": 1.02}, {"charges": "+1/0", "above_valence_band_eV": 4.35, "below_conduction_band_eV": 0.6}]}, "structure": {"cell": {"a": 9.82, "b": 5.522, "c": 17.049, "beta": 123.98}, "sites": [["Ca", "2a", 0, 0, 0], ["Ca", "2d", 0.5, 0, 0.5], ["Ca", "4e", 0.0449, 0.0204, 0.3917], ["Ca", "4e", 0.2865, 0.5022, 0.7705], ["Ca", "4e", 0.3776, 0.0165, 0.0738], ["Nb", "4e", 0.1768, 0.5103, 0.3371], ["Nb", "4e", 0.3301, 0.5082, 0.1621], ["O", "4e", 0.0474, 0.7005, 0.7502], ["O", "4e", 0.1244, 0.616, 0.4246], ["O", "4e", 0.1714, 0.1699, 0.5515], ["O", "4e", 0.1995, 0.7019, 0.6291], ["O", "4e", 0.2232, 0.0926, 0.7342], ["O", "4e", 0.2636, 0.2096, 0.4026], ["O", "4e", 0.3798, 0.6778, 0.3989], ["O", "4e", 0.4435, 0.6183, 0.1066], ["O", "4e", 0.479, 0.2133, 0.2175]], "relaxed_in": "r²SCAN", "starting_structure": "a calculated one from the Materials Project"}, "ground_state": {"method": "r²SCAN", "program": "our DFT code", "energy_above_hull_meV_per_atom": 0, "magnetic_order": "none"}, "notes_on_the_results": {"notes": ["Charges from +2 to 0 were calculated, in a supercell of 120 atoms whose images lie 11.0 Å apart. There, at one mean-value k-point, away from Γ, VASP relaxed eight defect structures with PBEsol, and then, with r²SCAN, the best at each charge that the defect held. A relaxation stops, often at its first step in the second functional, once it is predicted to gain under 4 meV more in the first or 8 meV in the second, and that gain is counted. One that runs out of steps may have up to 50 meV left. The size correction (after Kumagai and Oba) uses a static permittivity of 21 to 51 by axis. Of three sites it is on the one that is lowest at a charge of +2, by 0.13 and 0.16 eV in PBEsol. Its other charges were started only there, and on another site its levels may differ. Of the nine sites that O has, only three were calculated.", "VASP then ran HSE06 on three of the defect's structures and on the perfect cell, with the atoms held. Those are the states that were stable in r²SCAN or might become so, and the hybrid hasn't tested any other charge. The valence-band top is the perfect cell's highest level, moved by r²SCAN's step from its k-point to the true top, and the gap of 4.9 eV is HSE06's by our DFT code.", "As the Fermi level rises through the gap, the defect's charge goes from +2 to +1, then 0. (+2/+1) lies 3.93 eV above the valence-band top and 1.02 eV below the conduction-band bottom. (+1/0) lies 4.35 eV above the valence-band top and 0.60 eV below the conduction-band bottom. No negative state was found to be stable in the gap.", "Counting from the valence-band top, the study from r²SCAN's energies, in the same gap, has (+2/+1) at 3.81 eV; (+1/0) at 4.26 eV.", "At a charge of +2, its 2 nearest Nb (at first 2.03 to 2.17 Å away) move about 0.25 Å outwards, and its nearest Ca (at first 2.33 Å away) moves about 0.2 Å outwards. At a charge of +1, with one unpaired electron and 46% of the atoms' spin on one Nb, its 2 nearest Nb (at first 2.03 to 2.17 Å away) move about 0.15 Å outwards, and its nearest Ca (at first 2.33 Å away) moves about 0.05 Å outwards. At a charge of 0, its 2 nearest Nb (at first 2.03 to 2.17 Å away) move about 0.05 Å outwards, and its nearest Ca (at first 2.33 Å away) moves by under 0.05 Å on average.", "At a charge of +1, HSE06 leaves a force of 0.7 eV/Å, net of any in the perfect cell, on an atom, so that state might gain up to some tenths of an eV by relaxing.", "No run was made at a negative charge, since the search stops where PBEsol shows no level of the defect's own for more electrons, so such a state isn't ruled out."]}, "run_times": {"this_property": ["Our DFT code, r²SCAN single point (60 atoms, 16 k-points): 16 s on 16 vCPUs (AMD EPYC).", "Our DFT code, HSE06 single point with band energies (60 atoms, 8 k-points, bands at 4 k-points): 5.8 min on 32 vCPUs (AMD EPYC).", "Our DFT code, r²SCAN single point with band energies (60 atoms, 30 k-points, bands at 4 k-points): 19 s on 16 vCPUs (AMD EPYC).", "Our DFT code, r²SCAN DFPT Γ-point phonons, permittivity and Born charges with their ground state (60 atoms, 16 k-points, further k-points of its own for the field's response): 6.7 min on 16 vCPUs (AMD EPYC).", "pydefect, finite-size charge corrections, 10 runs: 2 to 4 s each on 4 vCPUs, summing to 32 s.", "Its runs, timed or not, include those on the perfect crystal, and the semilocal search for the defect's structures."]}}